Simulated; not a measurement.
{"formula": "Sr2Pd4Sb3", "space_group": "Cmce", "property": "orbital make-up of the electronic states", "method": {"name": "r²SCAN, with Löwdin's projections of the states", "program": "our DFT code", "known_error": "In our tests on 61 crystals, our DFT code and VASP agreed within 0.05 eV on a centre and 1 point on a share nine times in ten, but another choice of orbitals often changes a share by 10 to 60% of itself, and typically moves a centre by 0.1 eV, or by 0.3 for an early metal's d and 0.7 for a metal's p."}, "notes": ["Our DFT code projects the states on free atoms' orbitals, made orthogonal by Löwdin's method, and our own script averages over energy, so counts and shares are approximate.", "A shell's centre is the mean energy of the middle 80% of its filled states, over all its element's atoms, and its marks are the means around their 10% and 90% points. Its count includes its share of the bonds, so a formally empty shell has one too.", "Energies are from the Fermi level, and states are counted down to −12 eV, or −17 for Sb 5s and Sb 5p. A shell may have gaps between its marks, so its centre is a mean and needn't be a level. Weight in a distant band can pull a mark far out, and the centre too.", "Densities of states are of both spins, and are converged to about 5%, except beside narrow peaks and in dips. Those at the Fermi level are averaged over about 0.1 eV, so beside a steep edge they take in its tail.", "The rest of the states lies in shells that aren't named, such as most elements' outer s, or in no orbital, as between the atoms. Most metals' empty p shells aren't projected on, so their neighbours' counts and shares take in part of that weight.", "The empty d shell of Sr is projected on for the shares, and not for the counts.", "The d shell of Sr is wide enough to take in part of the neighbours' states, so its weight at the Fermi level can be too high.", "These states are calculated without spin–orbit coupling, which would split Sb 5p."], "values": {"filled_shells": {"Pd 4d": {"electrons_per_atom": 9.5, "centre_eV": -3.14, "lower_mark_eV": -4.6, "upper_mark_eV": -1.8}, "Sb 5s": {"electrons_per_atom": 1.7, "centre_eV": -9.71, "lower_mark_eV": -11.2, "upper_mark_eV": -3.6}, "Sb 5p": {"electrons_per_atom": 3.7, "centre_eV": -3.41, "lower_mark_eV": -5.5, "upper_mark_eV": -0.6}}, "states_at_the_fermi_level_per_eV_per_atom": 0.34, "mean_states_per_eV_per_atom_in_ranges_from_the_fermi_level": {"−1.5 to 0 eV": 0.5, "−0.3 to 0 eV": 0.37, "0 to 0.3 eV": 0.26, "0 to 1.5 eV": 0.35}, "shares_at_the_fermi_level_percent": {"Sb 5p": 42, "Pd 4d": 31, "Sr 4d": 14, "Sb 5s": 4, "the rest": 8}, "states_at_the_fermi_level_per_eV_per_atom_of_its_element": {"Sr 4d": 0.22, "Pd 4d": 0.24, "Sb 5s": 0.044, "Sb 5p": 0.43}}, "structure": {"cell": {"a": 6.422, "b": 16.404, "c": 7.554}, "sites": [["Sr", "8f", 0, 0.1025, 0.4124], ["Pd", "8e", 0.25, 0.4281, 0.25], ["Pd", "8f", 0, 0.1721, 0.0062], ["Sb", "4a", 0, 0, 0], ["Sb", "8e", 0.25, 0.2603, 0.25]], "relaxed_in": "r²SCAN", "starting_structure": "a calculated one from the Alexandria database"}, "ground_state": {"method": "r²SCAN", "program": "our DFT code", "energy_above_hull_meV_per_atom": 79, "magnetic_order": "none"}, "notes_on_the_results": {"notes": ["Within 1.5 eV of the Fermi level the density of states, per eV and atom and averaged over about 0.1 eV, is highest (0.65) at −1.20 eV. Within 1.5 eV of the Fermi level it is lowest (0.22) at +0.20 eV."]}, "run_times": {"this_property": ["Our DFT code, r²SCAN single point with density of states, 2 runs (18 atoms, 180 k-points, 1,089-point k-mesh for the density of states): 2.8 to 2.9 min each on 16 vCPUs (Intel Xeon).", "Of these, the runs added for the analysis of the shells (methods run: r²SCAN) used 47 vCPU-minutes.", "Of these, the runs added for the analysis of the Fermi level (methods run: r²SCAN) used 45 vCPU-minutes.", "A calculation may also rest on runs that weren't added for it."]}}